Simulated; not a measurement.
{"formula": "YCuW2O8", "space_group": "P-1", "property": "Seebeck coefficient against doping and temperature", "of": {"carriers": "electrons"}, "method": {"name": "Boltzmann equation at a constant relaxation time, on HSE06's bands with spin–orbit coupling, as our own script fitted them to its levels and r²SCAN's", "program": "The DFT code and BoltzTraP2 26.3.1"}, "notes": ["BoltzTraP2 interpolated the bands from 341 k-points that symmetry leaves distinct, and misses further points near the edges by about 1 meV.", "Each mass is that of one parabolic band with as many electrons and the same conductivity or Seebeck coefficient.", "The values without an axis are for grains of all orientations side by side. In so low a symmetry the axes are the conductivity's principal ones, which are found anew at each doping and temperature.", "While one sign of carrier conducts, the coefficient depends on how the relaxation time changes with energy, and not on its length. The second set of values has scattering in proportion to the density of states, which in doped crystals missed measurements by more, nearly always falling short, and sometimes had the wrong sign.", "The highest power factor is sought among the dopings of 10¹⁷ to 10²¹ per cm³ that give the coefficient the carriers' own sign, and leave the Fermi level within 0.5 eV of the gap.", "Doping only moves the Fermi level in the static crystal's bands, which is crude at 10²¹ per cm³. Phonon drag and polarons are left out, and whether the crystal can be so doped or so heated isn't calculated.", "The remaining notes are on the crystal's structure and ground state.", "A real form can lie above another if it is made at high pressure or temperature. DFT can also misrank two forms, as r²SCAN puts rutile above anatase, and hcp Co above bcc.", "r²SCAN binds monovalent Cu in oxides too weakly against divalent Cu and the metal, by about 0.1 eV for each Cu atom in our test against measurement. So it makes Cu₂O unstable against CuO and Cu, though the real one is stable.", "r²SCAN puts Cu's and Ag's filled d levels too high, so such a compound's gap is typically 0.8 to 1.5 eV too narrow, and can close."], "caution": "Some of these results are doubtful; see the notes after them.", "values": {"net_doping_per_cm3": [1e+18, 1e+19, 1e+20, 1e+21], "seebeck_coefficient_microvolt_per_K": {"300 K": [-622, -424, -230, -74], "600 K": [-703, -504, -308, -125], "900 K": [-745, -547, -349, -157]}, "seebeck_coefficient_with_scattering_by_density_of_states_microvolt_per_K": {"300 K": [-585, -387, -194, -41], "600 K": [-658, -460, -263, -78], "900 K": [-699, -501, -303, -109]}, "seebeck_coefficient_by_axis_microvolt_per_K": {"best conducting": {"300 K": [-618, -419, -225, -71], "600 K": [-698, -500, -304, -126], "900 K": [-744, -546, -348, -158]}, "second": {"300 K": [-624, -426, -231, -69], "600 K": [-698, -500, -303, -113], "900 K": [-734, -536, -338, -142]}, "third": {"300 K": [-644, -446, -253, -94], "600 K": [-735, -537, -340, -153], "900 K": [-779, -581, -383, -189]}}, "conductivity_over_relaxation_time_1e18_per_ohm_m_s": {"300 K": [0.016, 0.16, 1.5, 13], "600 K": [0.014, 0.14, 1.3, 12], "900 K": [0.011, 0.11, 1.1, 9.6]}, "conductivity_over_relaxation_time_by_axis_1e18_per_ohm_m_s": {"best conducting": {"300 K": [0.024, 0.24, 2.4, 19], "600 K": [0.02, 0.2, 2.0, 17], "900 K": [0.016, 0.16, 1.6, 14]}, "second": {"300 K": [0.018, 0.18, 1.8, 16], "600 K": [0.016, 0.16, 1.6, 13], "900 K": [0.012, 0.12, 1.2, 10]}, "third": {"300 K": [0.0045, 0.045, 0.45, 5.2], "600 K": [0.0049, 0.049, 0.49, 5.0], "900 K": [0.0046, 0.046, 0.46, 4.5]}}, "fermi_level_above_the_conduction_band_bottom_eV": {"300 K": [-0.13, -0.07, 0.0, 0.12], "600 K": [-0.31, -0.19, -0.06, 0.09], "900 K": [-0.51, -0.33, -0.15, 0.06]}, "conductivity_mass_in_electron_masses": {"300 K": [1.8, 1.8, 1.8, 2.1], "600 K": [2.1, 2.1, 2.1, 2.4], "900 K": [2.5, 2.5, 2.6, 2.9]}, "seebeck_mass_in_electron_masses": {"300 K": [2.7, 2.7, 2.7, 2.5], "600 K": [2.5, 2.5, 2.5, 2.4], "900 K": [2.3, 2.3, 2.3, 2.2]}, "highest_power_factor_over_relaxation_time_1e10_W_per_m_K2_s": {"300 K": 9.4, "600 K": 20, "900 K": 24}, "doping_at_that_power_factor_per_cm3": {"300 K": 3e+20, "600 K": 6e+20, "900 K": 7e+20}, "seebeck_coefficient_at_that_power_factor_microvolt_per_K": {"300 K": -155, "600 K": -167, "900 K": -182}, "gap_of_these_bands_eV": 2.35}, "structure": {"cell": {"a": 4.999, "b": 6.013, "c": 6.038, "alpha": 109.62, "beta": 91.91, "gamma": 113.13}, "sites": [["Y", "1a", 0, 0, 0], ["Cu", "1f", 0.5, 0, 0.5], ["W", "2i", 0.2439, 0.4799, 0.6714], ["O", "2i", 0.007, 0.255, 0.7868], ["O", "2i", 0.0323, 0.6935, 0.6685], ["O", "2i", 0.457, 0.2958, 0.5242], ["O", "2i", 0.4906, 0.2662, 0.0717]], "relaxed_in": "r²SCAN", "starting_structure": "a calculated one from the Materials Project"}, "ground_state": {"method": "r²SCAN", "program": "dft", "energy_above_hull_meV_per_atom": 21, "magnetic_order": "none"}, "notes_on_the_results": {"notes": ["The bands are r²SCAN's, corrected by a fit to HSE06's own levels at 49 k-points. Near the edges the fit misses a point that is left out of it by about 3 meV, on average.", "The bands have a gap of 2.35 eV, against a gap of 1.30 eV in r²SCAN with spin–orbit coupling.", "Within 0.3 eV of their bottom, the conduction bands have minima at the zone-boundary point k = (0, 0.5, −0.5) (one valley). Here k is in the reciprocal axes of the conventional cell. Valleys with a barrier of under 15 meV between them count as one.", "The remaining notes are on the crystal's structure and ground state.", "Another structure of this formula, a measured one (COD 2002699) in space group P2/c, lies 6 meV per atom below the crystal."], "on_the_method": {"known_error": "In our only tests with gaps over 1 eV in r²SCAN, on three oxides and TiCoSb, whose gaps reach 2.2 eV, it fell short of all 14 measured coefficients, typically by a third."}}, "run_times": {"this_property": ["r²SCAN+SOC single point with band energies, 5 runs (12 atoms, 64 k-points): from 13 s (bands at 19 k-points) to 43 s (bands at 113 k-points) on 16 vCPUs (AMD EPYC), summing to 2.2 min.", "Gaussian-process model of a hybrid's correction to the bands, 3 runs: 2 s each on 4 vCPUs (AMD EPYC), summing to 6 s.", "HSE06+SOC single point with band energies, 2 runs (12 atoms, 36 k-points, light settings): 85 s (bands at 12 k-points) and 1.9 min (bands at 18 k-points) on 16 vCPUs (AMD EPYC).", "BoltzTraP2, band interpolation and Boltzmann transport (12 atoms, 8 bands, 341 irreducible k-points): 6 s on 4 vCPUs (AMD EPYC).", "BoltzTraP2, band interpolation and search for valleys (12 atoms, 8 bands, 341 irreducible k-points): 3 s on 4 vCPUs (AMD EPYC).", "Together these used 90 vCPU-minutes."]}}